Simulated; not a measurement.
{"formula": "CuBS2", "space_group": "I-42d", "property": "point defect", "of": {"defect": "Be on B's site"}, "method": {"name": "HSE06 supercell at one k-point, with the atoms held where r²SCAN left them after a search in PBEsol, and corrected for its size", "program": "VASP 6.6.1, with our DFT code for the band gap and the permittivities, and pydefect 0.10.1 for the correction", "known_error": "Only two deep acceptors' levels were checked, which were 0.06 and 0.13 eV deeper than measured."}, "notes": ["Charges from +1 to −1 were calculated, in a supercell of 64 atoms whose images lie 10.0 Å apart. There, at one mean-value k-point, away from Γ, VASP relaxed six defect structures with PBEsol, and then, with r²SCAN, the best at each charge that the defect held. A relaxation stops, often at its first step in the second functional, once it is predicted to gain under 4 meV more in the first or 8 meV in the second, and that gain is counted. One that runs out of steps may have up to 50 meV left. The size correction (after Kumagai and Oba) uses a static permittivity of 9.0 to 9.2 by axis.", "Only the nearest neighbours are listed, so longer bonds may be left out.", "The remaining notes are on the crystal's structure and ground state.", "r²SCAN puts Cu's and Ag's filled d levels too high, so such a compound's gap is typically 0.6 to 1.1 eV too narrow, and can close."], "caution": "Some of these results are doubtful; see the notes after them.", "structure": {"cell": {"a": 4.988, "c": 9.042}, "sites": [["Cu", "4a", 0, 0, 0], ["B", "4b", 0, 0, 0.5], ["S", "8d", 0.303, 0.25, 0.125]], "relaxed_in": "r²SCAN", "starting_structure": "a calculated one from the Materials Project"}, "values": {"host_band_gap_eV": 2.77, "stable_charges": [0, -1], "transition_levels": [{"charges": "0/-1", "above_valence_band_eV": 0.13, "below_conduction_band_eV": 2.64, "kind": "shallow acceptor"}]}, "ground_state": {"method": "r²SCAN", "program": "our DFT code", "energy_above_hull_meV_per_atom": 0, "magnetic_order": "none"}, "notes_on_the_results": {"notes": ["VASP then ran HSE06 on two of the defect's structures and on the perfect cell, with the atoms held. Those are the states that were stable in r²SCAN or might become so, and the hybrid hasn't tested any other charge. The valence-band top is the perfect cell's highest level, moved by r²SCAN's step from its k-point to the true top, and the gap of 2.8 eV is HSE06's by our DFT code.", "As the Fermi level rises through the gap, the defect's charge goes from 0 to −1. (0/−1) is shallow: no deeper state of its hole was found, and a hydrogen-like model with a calculated band mass of 0.76 free-electron masses binds it by roughly 0.13 eV. No positive state was found to be stable in the gap.", "Counting from the valence-band top, the study from r²SCAN's energies, in the same gap, has (0/−1) shallow, about 0.13 eV from the valence-band top by a hydrogen-like model.", "At a charge of −1, it has 4 S at 2.06 Å, where B had 4 S at 1.95 Å.", "In HSE06 some of the charge is in a band at a charge of 0, so that state is left out.", "These further numbers aren't settled. A state at a charge of 0 isn't counted, since some of the charge is in a band. If it is counted, then by HSE06's own states, at 0 and −1, (0/−1) lies 0.24 eV above the valence-band top. The energy of so spread a hole depends on the cell. At its one k-point, the perfect crystal's highest filled level lies 0.16 eV below the valence-band top, and the hole gains up to 0.15 eV by exchange with itself.", "A shallow level's depth isn't the hybrid's own, since the model takes its mass and permittivity from the study in r²SCAN. HSE06 often makes so wide a gap too narrow, by a few tenths of an eV or, in the widest, by over 2 eV, so levels may lie further from one edge or both than is given, and one just inside the true gap may be missed."]}, "run_times": {"this_property": ["Our DFT code, r²SCAN single point (8 atoms, 75 k-points): 4 s on 4 vCPUs (AMD EPYC).", "Our DFT code, HSE06 single point with band energies (8 atoms, 75 k-points, bands at 2 k-points): 20 s on 16 vCPUs (AMD EPYC).", "Our DFT code, r²SCAN single point with band energies (8 atoms, 6×6×6 k-mesh, bands at 4 k-points): 6 s on 4 vCPUs (AMD EPYC).", "Our DFT code, r²SCAN DFPT Γ-point phonons, permittivity and Born charges with their ground state (8 atoms, 128 k-points, 128-point k-mesh for the density and further k-points of its own for the field's response): 12 s on 16 vCPUs (AMD EPYC).", "pydefect, finite-size charge corrections, 6 runs: 2 to 3 s each on 4 vCPUs (AMD EPYC), summing to 17 s.", "Its runs, timed or not, include those on the perfect crystal, and the semilocal search for the defect's structures."]}}